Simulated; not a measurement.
{"formula": "ZrGeTe3Se", "space_group": "Cmc2_1", "property": "relaxed structure and formation energy", "method": {"name": "r²SCAN+rVV10", "program": "dft", "known_error": "On layered crystals in our tests, it missed measured formation enthalpies by 0.08 eV per atom and volumes by 1.9% on average. Its competing phases and elements may have used any of our builds. Put on one zero, their energies agreed within 0.13 meV per atom in nine of ten, but about one magnetic run in fifty ended in another state."}, "notes": ["A learned potential took the relaxation's first steps, and DFT finished it. No distortion of lower symmetry was looked for, except any that an order of spins or orbitals brings, so the crystal may be unstable against one.", "The values with spin–orbit coupling rest on a further run, with no atom moved. All the others leave it out.", "The hull is built from a list of measured and predicted phases of these elements, in the same method. Most of those were relaxed by a learned potential and then loosely by DFT, which in a few left the potential's cell as it was.", "In our tests the cohesive energies of 22 transition metals missed by 0.4 eV per atom on average, and a compound carries its elements' errors in proportion.", "A label such as Te1 counts that element's sites, in the structure's order.", "Our list of phases has no other structure of this formula, so none was compared.", "Without spin–orbit coupling, a narrow gap in r²SCAN+rVV10 of a compound of Sb, Te, Hg or Tl can be too wide as well as too narrow.", "With spin–orbit coupling a gap in r²SCAN+rVV10 is usually too narrow, so it needn't be nearer the real one than the gap without."], "caution": "Some of these results are doubtful; see the notes after them.", "values": {"formation_energy_eV_per_atom": -0.658, "energy_above_hull_meV_per_atom": 47, "cohesive_energy_eV_per_atom": 4.03, "band_gap_eV": 0.61, "gap_is_direct": false, "least_direct_gap_eV": 0.63, "density_g_per_cm3": 6.02, "volume_Å3_per_atom": 28.77, "magnetic_order": "none", "formation_energy_with_spin_orbit_eV_per_atom": -0.653, "band_gap_with_spin_orbit_eV": 0.45, "least_direct_gap_with_spin_orbit_eV": 0.48, "dimensions_of_bonding": 2, "is_polar": true, "nearest_neighbours_Å": {"Te–Se": 2.55, "Ge–Te": 2.66, "Zr–Se": 2.79}, "neighbours": {"Zr": "2 Se at 2.79 Å, 1 Ge at 2.85 Å and 5 Te (2 at 2.96, 2 at 2.98 and 1 at 3.07 Å)", "Ge": "3 Te (2 at 2.66 and 1 at 2.67 Å) and 1 Zr at 2.85 Å [GeTe₃, with angles of 94 and 95°]", "Te1": "2 Ge at 2.66 Å (95° apart) and 1 Zr at 3.07 Å", "Te2": "1 Ge at 2.67 Å and 2 Zr at 2.98 Å", "Te3": "1 Se at 2.55 Å and 2 Zr at 2.96 Å", "Se": "1 Te at 2.55 Å and 2 Zr at 2.79 Å"}, "shortest_distances_of_other_pairs_Å": {"Zr–Zr": 3.94, "Ge–Ge": 3.94}, "lowest_mixture_of_other_formulas": [{"formula": "ZrGeTe4", "space_group": "Cmc2_1", "share_of_atoms": 0.5, "formation_energy_eV_per_atom": -0.602, "structure_is_from": "the Materials Project"}, {"formula": "ZrSe2", "space_group": "P-3m1", "share_of_atoms": 0.25, "formation_energy_eV_per_atom": -1.57, "structure_is_from": "the Materials Project"}, {"formula": "GeTe", "space_group": "R-3m", "share_of_atoms": 0.167, "formation_energy_eV_per_atom": -0.069, "structure_is_from": "Alexandria"}, {"formula": "Te", "share_of_atoms": 0.083}], "energy_above_that_mixture_meV_per_atom": 47}, "structure": {"cell": {"a": 3.943, "b": 15.867, "c": 11.04}, "sites": [["Zr", "4a", 0, 0.1515, 0], ["Ge", "4a", 0, 0.2718, 0.1914], ["Te", "4a", 0, 0.1178, 0.7259], ["Te", "4a", 0, 0.2189, 0.4214], ["Te", "4a", 0, 0.4861, 0.4706], ["Se", "4a", 0, 0.3985, 0.6643]], "relaxed_in": "r²SCAN+rVV10", "before_relaxation": {"source": "a calculated one from the Open Quantum Materials Database", "space_group": "Cmc2_1", "cell": {"a": 3.959, "b": 16.63, "c": 11.098}, "sites": [["Zr", "4a", 0, 0.1536, 0], ["Ge", "4a", 0, 0.2704, 0.1908], ["Te", "4a", 0, 0.1217, 0.7254], ["Te", "4a", 0, 0.2217, 0.4246], ["Te", "4a", 0, 0.4786, 0.4706], ["Se", "4a", 0, 0.3943, 0.6655]]}}, "notes_on_the_results": {"notes": ["With a gap as narrow as this crystal's, r²SCAN+rVV10 can put the wrong valley lowest, as it does in Ge.", "The strongest bonds, judged by their lengths, form layers, and the shortest contact between those is Te–Se at 3.84 Å.", "The formation energy is relative to ω-Zr (lower in r²SCAN+rVV10 than its usual form), diamond Ge, trigonal Te and trigonal Se.", "No moments survive from a start with parallel spins.", "The band gap is indirect, from the zone-boundary point k = (0, 1, 0) to a point near k = (0, 0, 0.42). The least direct gap lies at the zone-boundary point k = (0, 1, 0). Here k is in the reciprocal axes of the conventional cell."]}, "run_times": {"relaxation_and_ground_state": ["The learned potential PET-MAD, first guess at the structure, which DFT may not use (12 atoms): 13 s on 4 vCPUs (AMD EPYC).", "r²SCAN+rVV10 single point, 2 runs (12 atoms): 18 s (40 k-points) and 28 s (24 k-points, spin-polarised) on 4 vCPUs (AMD EPYC).", "r²SCAN+rVV10 single point (12 atoms, 160 k-points): 14 s on 16 vCPUs (Intel Xeon).", "r²SCAN+rVV10 relaxation, 2 runs (12 atoms): 12 s (120 k-points, 2 steps) and 24 s (81 k-points, 9 steps) on 16 vCPUs (AMD EPYC).", "r²SCAN+rVV10 single point with band energies (12 atoms, 80 k-points, bands at 100 k-points): 16 s on 16 vCPUs (AMD EPYC).", "r²SCAN+rVV10 single point with band energies, 2 runs (12 atoms, 80 k-points): 25 s (bands at 7 k-points) and 27 s (bands at 8 k-points) on 4 vCPUs (AMD EPYC).", "r²SCAN+rVV10+SOC single point with band energies, 2 runs (12 atoms, 40 k-points): 24 s (with a search for the band edges over many further k-points) and 50 s (bands at 11 k-points) on 16 vCPUs.", "Together these used 45 vCPU-minutes."]}}